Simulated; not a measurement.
{"formula": "BaSrSn2Sb", "space_group": "Imm2", "property": "Bader charges", "method": {"name": "r²SCAN+rVV10, with Bader's analysis of the density", "program": "our DFT code", "known_error": "In our tests on over 100 crystals, our DFT code's and VASP's mean charges of an element differed by 0.01 e in the median, and by about 0.3 e at most, in perchlorates, where our DFT code's match a calculation with all the electrons."}, "notes": ["Sites are numbered by element in the order of the structure's list, and are given only where an element's atoms differ by 0.05 e or more.", "A Bader charge is not an oxidation state: in a salt it's usually smaller, and in an alloy it also counts how the atoms share the space.", "Our own script averages the atoms' charges, and gives any maximum of the density on a bond between two like atoms of a non-metal or metalloid to those atoms.", "Electrons between the atoms, as in an electride, count as an atom's unless the density has a maximum there.", "The values leave out spin–orbit coupling."], "structure": {"cell": {"a": 4.618, "b": 4.963, "c": 15.655}, "sites": [["Ba", "2a", 0, 0, 0], ["Sr", "2b", 0, 0.5, 0.2389], ["Sn", "2a", 0, 0, 0.4048], ["Sn", "2b", 0, 0.5, 0.7962], ["Sb", "2a", 0, 0, 0.5846]], "relaxed_in": "r²SCAN+rVV10", "starting_structure": "a calculated one from the Alexandria database"}, "values": {"mean_charges_e": {"Ba": 1.28, "Sr": 1.37, "Sn": -0.7, "Sb": -1.25}, "charges_of_unlike_sites_e": {"Sn1": -0.63, "Sn2": -0.77}, "mean_basin_volumes_Å3": {"Ba": 30.4, "Sr": 22.1, "Sn": 39.6, "Sb": 47.7}}, "ground_state": {"method": "r²SCAN+rVV10", "program": "our DFT code", "energy_above_hull_meV_per_atom": 106, "magnetic_order": "none"}, "run_times": {"this_property": ["Our DFT code, r²SCAN+rVV10 single point with Bader charges (5 atoms, 480 k-points): 33 s on 4 vCPUs (AMD EPYC)."]}}